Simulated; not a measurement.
{"formula": "SrCa8As6", "space_group": "R-3", "property": "point defect", "of": {"defect": "Li on Sr's site"}, "method": {"name": "r²SCAN+rVV10 supercell at one k-point, searched from several starting structures in PBEsol, corrected for its size, and set against HSE06's band edges", "program": "VASP 6.6.1, with our DFT code for the band edges and the permittivity, and pydefect 0.10.1 for the correction", "known_error": "Twenty-four acceptors' levels were 0.26 eV from measured ones on average, and mostly too deep; formation energies were 0.5 eV off for Schottky and Frenkel pairs, nearly all in halides, and a like calculation of neutral oxygen vacancies was 0.8 eV off."}, "notes": ["Charges from +1 to −1 were calculated, in a supercell of 60 atoms whose images lie 12.0 Å apart. There, at one mean-value k-point, away from Γ, VASP relaxed nine defect structures with PBEsol, and then, with r²SCAN+rVV10, the best at each charge that the defect held. A relaxation stops, often at its first step in the second functional, once it is predicted to gain under 4 meV more in the first or 8 meV in the second, and that gain is counted. One that runs out of steps may have up to 50 meV left. The size correction (after Kumagai and Oba) uses a static permittivity of 12.7 to 16.7 by axis.", "Only the nearest neighbours are listed, so longer bonds may be left out.", "The remaining notes are on the crystal's structure and ground state.", "The gap in r²SCAN+rVV10 is typically 20 to 30% too narrow, by our tests."], "caution": "Some of these results are doubtful; see the notes after them.", "structure": {"cell": {"a": 8.282, "c": 21.805}, "sites": [["Sr", "3a", 0, 0, 0], ["Ca", "6c", 0, 0, 0.333], ["Ca", "18f", 0.0006, 0.335, 0.7816], ["As", "18f", 0.0008, 0.3375, 0.9224]], "relaxed_in": "r²SCAN+rVV10", "starting_structure": "a calculated one from the Alexandria database"}, "values": {"stable_charges": null, "transition_levels": null, "formation_energy_with_fermi_level_at_valence_band_top_eV": null, "formation_energy_with_fermi_level_in_mid_gap_eV": null}, "ground_state": {"method": "r²SCAN+rVV10", "program": "our DFT code", "energy_above_hull_meV_per_atom": 20, "magnetic_order": "none"}, "notes_on_the_results": {"notes": ["The band edges are HSE06's, by our DFT code, 2.0 eV apart. Aligned by the mean electrostatic potential, HSE06's valence-band top lies 0.16 eV below r²SCAN+rVV10's, and its conduction-band bottom 0.19 eV above r²SCAN+rVV10's, whose gap is 1.69 eV with the supercell's settings. Unless it is said below, a deep level stays put while those edges move, so its depth changes by that edge's shift.", "The defect's levels aren't settled, since at a charge of +1 the whole cell rearranged. Started from the same rearrangement, the perfect supercell gains nothing that matters in PBEsol, so the rearrangement is the defect's own, and reaches too far for this cell.", "The study goes on without counting those runs of the defect, so none of the numbers below is settled. That leaves no calculated state at a charge of +1, though one there may be stable. It may lie far lower, so any formation energy below may be far too high, and any charge beyond those that were calculated is a guess. As the Fermi level rises through the gap, the defect's charge goes from 0 to −1. (0/−1) is shallow: no deeper state of its hole was found, and a hydrogen-like model with a calculated band mass of 0.56 free-electron masses binds it by roughly 0.039 eV.", "At a charge of −1, it has 3 As at 2.62 to 2.83 Å and 5 Ca at 2.98 to 3.54 Å, where Sr had 6 As at 3.27 Å and 6 Ca at 3.72 Å (of which 1 Ca is now 4.03 Å away and 3 As are now 3.85 to 4.31 Å away), and lies 1.0 Å off the site, and 3 Ca atoms have moved 1.0 to 1.1 Å towards the defect's site.", "Formation energy, not settled: 0.90 eV with the Fermi level in mid-gap (1.88 eV at the valence-band top and −0.13 eV at the conduction-band bottom), under the conditions of growth that favour the defect most, with chemical potentials, counted from the elements at 0 K, of −0.95 eV for Li and −1.46 eV for Sr, in equilibrium with solid Ca₃As₂ from our own calculations, solid SrCa₂As₂ (structure by analogy), solid Ca₄As₃ from the Materials Project and solid LiCaAs from the Materials Project. Where the energy is below zero, the defect would form until it had moved the Fermi level. These energies put the crystal 20 meV per atom above its competing phases of other formulas, which is within the functional's error, so it is taken as level with them, which narrows the chemical potentials' range or fixes them.", "At a charge of +1 at least one starting structure didn't settle, or rearranged the whole cell, and is left out.", "These further numbers aren't settled. A state at a charge of +1 isn't counted, since the whole cell rearranged. If it is counted, then by r²SCAN+rVV10's own states, at +1 and −1, the uncounted state at a charge of +1 misses being stable by 0.64 eV."]}, "run_times": {"this_property": ["Our DFT code, r²SCAN single point, 2 runs (15 atoms): 11 s (3×3×3 k-mesh) and 18 s (98 k-points) on 4 vCPUs (AMD EPYC).", "Our DFT code, r²SCAN single point with band energies, 2 runs (15 atoms, 3×3×3 k-mesh): 10 s (bands at 31 k-points) and 11 s (bands at 44 k-points) on 16 vCPUs (AMD EPYC).", "Our DFT code, r²SCAN single point with band energies (15 atoms, 3×3×3 k-mesh, bands at 7 k-points): 15 s on 4 vCPUs (AMD EPYC).", "Our DFT code, HSE06 single point with band energies (15 atoms, 3×3×3 k-mesh, bands at 4 k-points): 1.8 min on 16 vCPUs (AMD EPYC).", "Our DFT code, r²SCAN single point with band energies (15 atoms, 4×4×4 k-mesh, bands at 4 k-points): 9 s on 4 vCPUs (AMD EPYC).", "Our DFT code, r²SCAN DFPT Γ-point phonons, permittivity and Born charges with their ground state (15 atoms, 50 k-points, further k-points of its own for the field's response): 70 s on 16 vCPUs (Intel Xeon).", "pydefect, finite-size charge corrections, 11 runs: 2 to 3 s each on 4 vCPUs (AMD EPYC), summing to 23 s.", "Its runs, timed or not, include those on the perfect crystal, and any on an element, but not those behind its hull of competing phases."]}}